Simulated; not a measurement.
{"formula": "Sr2Mg6Ga3", "space_group": "P-62m", "property": "plasma frequency and Fermi velocity", "method": {"name": "r²SCAN", "program": "The DFT code and BoltzTraP2 26.3.1", "known_error": "In our tests on 28 metals, its plasma frequencies missed the measured ones by 13% in the median and were mostly too high, most of all in the magnets Fe and FeSn, at 1.7 and 2.6 times the measured."}, "notes": ["BoltzTraP2 interpolated the bands from 176 irreducible k-points. The sums over the Fermi surface are at 300 K, without spin–orbit coupling. The plasma frequency is Drude's, unscreened. All electrons are taken to have one mean free path λ, which isn't calculated. Correlations that make electrons heavier are left out."], "structure": {"cell": {"a": 8.435, "c": 4.611}, "sites": [["Sr", "2c", "1/3", "2/3", 0], ["Mg", "3f", 0.2079, 0, 0], ["Mg", "3g", 0.7098, 0, 0.5], ["Ga", "3g", 0.3769, 0, 0.5]], "relaxed_in": "r²SCAN", "starting_structure": "a calculated one from the Alexandria database"}, "values": {"plasma_frequency_eV": 3.64, "rms_fermi_velocity_1e5_m_per_s": 4.78, "resistivity_times_mean_free_path_1e-16_ohm_m2": 19.0, "lowest_plasma_frequency_eV": 2.69, "highest_plasma_frequency_eV": 5.01, "resistivity_times_mean_free_path_along_best_axis_1e-16_ohm_m2": 10.4, "resistivity_times_mean_free_path_along_worst_axis_1e-16_ohm_m2": 32.5}, "ground_state": {"method": "r²SCAN", "program": "dft", "energy_above_hull_meV_per_atom": 71, "magnetic_order": "none"}, "notes_on_the_results": {"notes": ["The plasma frequency is 2.69 eV in the ab plane and 5.01 along c, with a root mean square of 3.64. On their own k-mesh, these sums have 0.57 states per eV and atom at the Fermi level.", "The resistivity times λ is 32.5 × 10⁻¹⁶ Ω m² in the ab plane and 10.4 along c, with a harmonic mean of 19.0."]}, "run_times": {"this_property": ["r²SCAN single point with band energies (11 atoms, 225 k-points, bands at 42 k-points): 29 s on 4 vCPUs (AMD EPYC).", "r²SCAN single point with band energies, 4 runs (11 atoms, 225 k-points): from 11 s (bands at 80 k-points) to 27 s (bands at 320 k-points) on 16 vCPUs (AMD EPYC), summing to 73 s.", "BoltzTraP2, band interpolation and Boltzmann transport, 3 runs (11 atoms, 8 bands): from 4 s (42 irreducible k-points) to 4 s (176 irreducible k-points) on 4 vCPUs (Intel Xeon), summing to 12 s.", "Together these used 22 vCPU-minutes."]}}